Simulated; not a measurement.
{"formula": "Fe4Al3Si", "space_group": "P4/mmm", "property": "relaxed structure and formation energy", "method": {"name": "r²SCAN", "program": "dft", "known_error": "On magnetic metals in our tests, it missed measured formation enthalpies by 0.08 eV per atom and volumes by 2% on average. Its competing phases and elements may have used one too. Put on one zero, their energies agreed within 0.13 meV per atom in nine of ten, but about one magnetic run in fifty ended in another state."}, "notes": ["A learned potential took the relaxation's first steps, and DFT finished it. No distortion of lower symmetry was looked for, except any that an order of spins or orbitals brings, so the crystal may be unstable against one.", "The hull is built from a list of measured and predicted phases of these elements, in the same method. Most of those were relaxed by a learned potential and then loosely by DFT, which in a few left the potential's cell as it was.", "In our tests the cohesive energies of 22 transition metals missed by 0.4 eV per atom on average, and a compound carries its elements' errors in proportion.", "The states at the Fermi level are averaged over about 0.1 eV.", "A label such as Fe1 counts that element's sites, in the structure's order.", "The formation energy is relative to ferromagnetic bcc Fe, fcc Al and diamond Si.", "Our list of phases has no other structure of this formula, so none was compared.", "r²SCAN puts the magnetic metals Cr, Fe and Co too low in energy beside many of their compounds, so one that has been made can seem unstable, most of all where that element is among its competing phases. In our tests, the formation energies of CoSb, Co₂P, Zr₂Co, HfCo₂, FeGe, FeSi and Cr₃Si lay about 0.1 to 0.2 eV per atom above measured ones, but those of Pt's alloys with Cr or Fe (CrPt₃, FePt, FePt₃ and Fe₃Pt) lay about as far below.", "r²SCAN can give a metal moments that are too large, or that the real one lacks, and can choose the wrong order."], "structure": {"cell": {"a": 2.743, "c": 12.611}, "sites": [["Fe", "2g", 0, 0, 0.1407], ["Fe", "2g", 0, 0, 0.3947], ["Al", "1c", 0.5, 0.5, 0], ["Al", "2h", 0.5, 0.5, 0.2784], ["Si", "1d", 0.5, 0.5, 0.5]], "relaxed_in": "r²SCAN", "before_relaxation": {"source": "a calculated one from the Alexandria database", "space_group": "P4/mmm", "cell": {"a": 2.833, "c": 11.432}, "sites": [["Fe", "2g", 0, 0, 0.1274], ["Fe", "2g", 0, 0, 0.3855], ["Al", "1c", 0.5, 0.5, 0], ["Al", "2h", 0.5, 0.5, 0.255], ["Si", "1d", 0.5, 0.5, 0.5]]}}, "values": {"formation_energy_eV_per_atom": -0.231, "energy_above_hull_meV_per_atom": 30, "cohesive_energy_eV_per_atom": 4.49, "band_gap_eV": 0.0, "states_at_fermi_level_per_eV_per_atom": 0.38, "unenhanced_sommerfeld_coefficient_mJ_per_K2_per_mol_of_atoms": 0.9, "density_g_per_cm3": 5.82, "volume_Å3_per_atom": 11.86, "magnetic_order": "antiferromagnetic", "kind_of_order_is_decided_in_this_method": true, "net_moment_μB_per_formula_unit": 0.0, "dimensions_of_bonding": 3, "is_polar": false, "nearest_neighbours_Å": {"Fe–Si": 2.35, "Fe–Al": 2.43}, "neighbours": {"Fe1": "8 Al (4 at 2.60 and 4 at 2.63 Å) and 4 Fe at 2.74 Å [cuboctahedron]", "Fe2": "4 Si at 2.35 Å, 4 Al at 2.43 Å and 5 Fe (1 at 2.65 and 4 at 2.74 Å)", "Al1": "8 Fe at 2.63 Å and 4 Al at 2.74 Å [cuboctahedron]", "Al2": "8 Fe (4 at 2.43 and 4 at 2.60 Å), 4 Al at 2.74 Å and 1 Si at 2.79 Å", "Si": "8 Fe at 2.35 Å, 4 Si at 2.74 Å and 2 Al at 2.79 Å"}, "lowest_mixture_of_other_formulas": [{"formula": "Fe3Al4", "space_group": "C2/m", "share_of_atoms": 0.49, "formation_energy_eV_per_atom": -0.251, "structure_is_by_analogy": true}, {"formula": "Fe6AlSi5", "space_group": "Immm", "share_of_atoms": 0.3, "formation_energy_eV_per_atom": -0.302, "structure_is_by_analogy": true}, {"formula": "Fe2Al", "space_group": "P-3m1", "share_of_atoms": 0.21, "formation_energy_eV_per_atom": -0.227, "structure_is_from": "Alexandria"}], "energy_above_that_mixture_meV_per_atom": 30}, "notes_on_the_results": {"notes": ["The relaxed crystal is itself among the listed phases, one from Alexandria."]}, "run_times": {"relaxation_and_ground_state": ["The learned potential PET-OMat, first guess at the structure, which DFT may not use (8 atoms): 7 s on 4 vCPUs (Intel Xeon).", "r²SCAN single point, 40 runs: from 6 s (8 atoms, 484 k-points, light settings) to 56 s (16 atoms, 450 k-points, spin-polarised) on 4 vCPUs, summing to 12 min.", "r²SCAN single point (16 atoms, 256 k-points, spin-polarised, light settings): 18 s on 16 vCPUs (Intel Xeon).", "r²SCAN relaxation, 5 runs (spin-polarised): from 9 s (8 atoms, 392 k-points, 2 steps) to 31 s (8 atoms, 392 k-points, 8 steps) on 4 vCPUs, summing to 1.9 min.", "r²SCAN relaxation, 2 runs (16 atoms, spin-polarised): 13 s (243 k-points, 7 steps) and 17 s (200 k-points, 11 steps) on 16 vCPUs (AMD EPYC).", "r²SCAN single point (16 atoms, 256 k-points, spin-polarised, light settings): 74 s on 4 vCPUs (Intel Xeon 6975P-C).", "r²SCAN single point, 2 runs (16 atoms, 256 k-points, spin-polarised, light settings): 52 s to 1.9 min each on 16 vCPUs.", "r²SCAN single point, with its SCF unconverged, 2 runs (16 atoms, 256 k-points, spin-polarised, light settings): 1.8 to 2.0 min each on 4 vCPUs.", "r²SCAN single point with band energies (16 atoms, 450 k-points, bands at 147 k-points, spin-polarised): 18 s on 16 vCPUs (AMD EPYC).", "Together these used 2.3 vCPU-hours."]}}